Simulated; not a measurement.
{"formula": "BaCu2Zn", "space_group": "R-3m", "property": "relaxed structure and formation energy", "method": {"name": "r²SCAN", "program": "dft", "known_error": "On alloys and other crystals with few anions or none in our tests, it missed measured formation enthalpies by 0.05 eV per atom and volumes by 1.5% on average. Its competing phases and elements may have used any of our builds. Put on one zero, their energies agreed within 0.13 meV per atom in nine of ten, but about one magnetic run in fifty ended in another state."}, "notes": ["A learned potential took the relaxation's first steps, and DFT finished it. No distortion of lower symmetry was looked for, except any that an order of spins or orbitals brings, so the crystal may be unstable against one.", "The hull is built from a list of measured and predicted phases of these elements, in the same method. Most of those were relaxed by a learned potential and then loosely by DFT, which in a few left the potential's cell as it was.", "In our tests the cohesive energies of 22 transition metals missed by 0.4 eV per atom on average, and a compound carries its elements' errors in proportion.", "The states at the Fermi level are averaged over about 0.1 eV.", "The formation energy is relative to bcc Ba, fcc Cu and hcp Zn.", "Our list of phases has no other structure of this formula, so none was compared."], "values": {"formation_energy_eV_per_atom": -0.129, "energy_above_hull_meV_per_atom": 0, "cohesive_energy_eV_per_atom": 2.95, "band_gap_eV": 0.0, "states_at_fermi_level_per_eV_per_atom": 0.6, "unenhanced_sommerfeld_coefficient_mJ_per_K2_per_mol_of_atoms": 1.42, "density_g_per_cm3": 6.14, "volume_Å3_per_atom": 22.29, "magnetic_order": "none", "dimensions_of_bonding": 3, "is_polar": false, "nearest_neighbours_Å": {"Cu–Zn": 2.51, "Ba–Cu": 3.1}, "neighbours": {"Ba": "8 Cu (2 at 3.10 and 6 at 3.50 Å, the nearest two 180° apart) and 6 Zn at 3.73 Å", "Cu": "3 Zn at 2.51 Å, 3 Cu at 2.57 Å and 4 Ba (1 at 3.10 and 3 at 3.50 Å)", "Zn": "6 Cu at 2.51 Å and 6 Ba at 3.73 Å [icosahedron]"}, "lowest_mixture_of_other_formulas": [{"formula": "BaCu3", "space_group": "R-3m", "share_of_atoms": 0.5, "formation_energy_eV_per_atom": -0.028, "structure_is_from": "Alexandria"}, {"formula": "BaCuZn2", "space_group": "P2_1/m", "share_of_atoms": 0.5, "formation_energy_eV_per_atom": -0.194, "structure_is_from": "Alexandria"}], "energy_above_that_mixture_meV_per_atom": -18}, "structure": {"cell": {"a": 4.306, "c": 16.663}, "sites": [["Ba", "3a", 0, 0, 0], ["Cu", "6c", 0, 0, 0.1859], ["Zn", "3b", 0, 0, 0.5]], "relaxed_in": "r²SCAN", "before_relaxation": {"source": "a calculated one from the Alexandria database", "space_group": "R-3m", "cell": {"a": 4.361, "c": 16.804}, "sites": [["Ba", "3a", 0, 0, 0], ["Cu", "6c", 0, 0, 0.1874], ["Zn", "3b", 0, 0, 0.5]]}}, "notes_on_the_results": {"notes": ["The relaxed crystal is itself among the listed phases, one from Alexandria.", "No lower state came from starting with parallel spins."]}, "run_times": {"relaxation_and_ground_state": ["The learned potential PET-MAD, first guess at the structure, which DFT may not use (4 atoms): 9 s on 4 vCPUs (Intel Xeon).", "r²SCAN single point, 4 runs (4 atoms): from 7 s (320 k-points, spin-polarised, light settings) to 11 s (108 k-points, spin-polarised) on 4 vCPUs (AMD EPYC), summing to 37 s.", "r²SCAN relaxation (4 atoms, 500 k-points, 5 steps): 13 s on 4 vCPUs (AMD EPYC).", "r²SCAN relaxation (4 atoms, 2,560 k-points, 6 steps): 14 s on 16 vCPUs (AMD EPYC).", "r²SCAN single point with band energies (4 atoms, 675 k-points, bands at 264 k-points): 17 s on 4 vCPUs (AMD EPYC).", "Together these used 8.8 vCPU-minutes."]}}